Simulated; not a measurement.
{"formula": "NiTe4O12", "space_group": "P1", "property": "band gap", "method": {"name": "HSE06, without phonons or spin–orbit coupling, but for the values that name the coupling", "program": "dft", "known_error": "In our tests on 44 magnetic insulators of 3d metals, HSE06 missed the measured gap, mostly an edge of absorption, by 0.7 eV on average, and was usually too wide."}, "notes": ["Whether the gap is direct is left open, since the calculated cell is nearly 2 copies of a smaller one, whose bands it folds together.", "That is with the moments along c, and is only an estimate, since a magnet's band edges may be other states in the two methods.", "The remaining notes are on the crystal's structure and ground state.", "r²SCAN+U can choose the wrong magnetic order, or give one to a crystal that really has none."], "caution": "The crystal's structure or ground state is in some doubt; see the notes after the results.", "structure": {"cell": {"a": 5.043, "b": 5.523, "c": 7.533, "alpha": 84.01, "beta": 89.8, "gamma": 89.4}, "sites": [["Ni", "1a", -0.0008, 0.0019, 0.0007], ["Te", "1a", 0.0099, 0.3954, 0.6948], ["Te", "1a", 0.0235, 0.4051, 0.2242], ["Te", "1a", 0.4992, 0.8822, 0.6976], ["Te", "1a", 0.5105, 0.8741, 0.2154], ["O", "1a", 0.1258, 0.3436, 0.9294], ["O", "1a", 0.1802, 0.0167, 0.2432], ["O", "1a", 0.2054, 0.6895, 0.6274], ["O", "1a", 0.3004, 0.1798, 0.6201], ["O", "1a", 0.3651, 0.5568, 0.2704], ["O", "1a", 0.3626, 0.8589, 0.942], ["O", "1a", 0.6372, 0.8965, 0.4552], ["O", "1a", 0.686, 0.1556, 0.1241], ["O", "1a", 0.7066, 0.5879, 0.767], ["O", "1a", 0.806, 0.0743, 0.7616], ["O", "1a", 0.8228, 0.7072, 0.1313], ["O", "1a", 0.8693, 0.41, 0.4631]], "relaxed_in": "r²SCAN+U (U = 2.4 eV on Ni)", "starting_structure": "a calculated one from the Alexandria database"}, "values": {"band_gap_eV": 1.27, "gap_type": null, "least_direct_gap_eV": null, "band_gap_with_spin_orbit_eV": 1.27, "sizes_of_the_largest_moments_within_atomic_spheres_μB": {"Ni": 1.69}}, "ground_state": {"method": "r²SCAN+U", "program": "dft", "energy_above_hull_meV_per_atom": 108, "band_gap_eV": 0.69, "band_gap_with_spin_orbit_eV": 0.69, "magnetic_order": "ferromagnetic", "kind_of_order_is_decided_in_this_method": false}, "notes_on_the_results": {"notes": ["Spin–orbit coupling doesn't change the gap in r²SCAN+U on this structure, and so is taken not to change HSE06's.", "The remaining notes are on the crystal's structure and ground state.", "The magnetic order is undecided, since the lowest states are too close to rank with confidence."]}, "run_times": {"this_property": ["HSE06 single point (17 atoms, 32 k-points, spin-polarised): 51 s on 16 vCPUs (AMD EPYC)."]}}